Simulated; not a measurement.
{"material": "amorphous Ge₄₃Si₂₁S₃₆", "nominal_atomic_percent": {"Ge": 43.0, "S": 36.0, "Si": 21.0}, "how_its_cells_were_made": "A learned potential (a NEP) cooled 6 melts of about 100 atoms (starting temperature 1200 K) at 0.7 K/ps, under 0.3 GPa, and another, PET-MAD, annealed them. VASP, in r²SCAN+rVV10 without spin, then relaxed each glass's atoms and volume at 0 K. The melts were cooled under a load, which was chosen to bring six trial glasses near their measured densities. So fast a quench leaves more disorder than a real glass has, and the composition may really crystallise or unmix.", "cells": 6, "density": {"method": "The volume that VASP's r²SCAN+rVV10 gave after the learned potential's quench.", "known_error": "It was about 4% under the measured density in 32 chalcogenide glasses and films.", "g_per_cm3": 3.41}, "thermal_conductivity": {"method": "Calculated by the harmonic theory of Allen and Feldman, in r²SCAN+rVV10 without spin, by our plane-wave PAW DFT code. That relaxed each cell's atoms again at its volume, to 0.003 eV/Å, and found its force constants by perturbation theory, at 300 eV and Γ. They were interpolated to 4×4×4 wavevectors, with the long-ranged forces of the Born charges. Those forces are left out in cells 1, 2, 3, 4 and 5, and the levels there are smeared by 0.05 eV. A mode's diffusivity sums its couplings to the others by the heat flux, and we gave that sum's delta function a Gaussian's standard deviation of 0.66 to 0.69 meV, which is four spacings of the lower half of the modes. The modes have Bose–Einstein statistics, and the structure is frozen at every temperature. Anharmonicity, the long free paths of sound waves, any electrons' heat and a film's interfaces are left out.", "known_error": "It usually reads low, and it failed its check on changes. For about 35 chalcogenide glasses and films at room temperature, it gave a median of about 0.75 of the measured value, and 0.6 to 1.15 for eight in ten. Most bulk selenides read about 0.7, as did Ge₂Sb₂Te₅, the best-measured film, while one laboratory's films and two Te-rich glasses mostly read high. It followed the changes among bulk Ge–Ga–Se glasses, but among like tellurides it did worse than assuming none. Other temperatures are unchecked, and many such glasses soften or crystallise below 600 K.", "numerical_tests": "In tests on about ten chalcogenide cells, another k-point moved the value at 300 K by up to 4%, and the recommended 500 eV by about 1% at most. Leaving out the Born charges' forces lowered it by 2 to 6%. VASP's force constants, with our own sum, gave 7% more in one cell. Twice the atoms moved GeSe₂'s by −1 ± 3%.", "at_300_k_w_per_m_k": 0.28, "its_standard_error_over_the_cells": 0.01, "by_cell_at_300_k_w_per_m_k": {"1": 0.305, "2": 0.308, "3": 0.277, "4": 0.245, "5": 0.263, "6": 0.285}, "thermal_diffusivity_at_300_k_mm2_per_s": 0.183, "by_temperature_w_per_m_k": {"100 K": 0.226, "150 K": 0.255, "200 K": 0.269, "250 K": 0.276, "300 K": 0.28, "400 K": 0.285, "500 K": 0.287, "600 K": 0.288}, "notes_on_the_results": {"cautions": ["Cell 2: Its response to a field was very uneven, or off by over 10% by the program's estimate, so it was run again without the field.", "Cell 5: Its response to a field was very uneven, or off by over 10% by the program's estimate, so it was run again without the field."]}}, "minimum_thermal_conductivity": {"method": "Cahill and Pohl's formula, for comparison, with the speeds of sound from Voigt's averages of VASP's r²SCAN+rVV10 elastic constants. For those a learned potential proposed how the ions follow a strain.", "known_error": "It reads high. For about 35 chalcogenides, the value at 300 K was a median 1.3 times the measured one, and 1.1 to 2.1 for eight in ten. Such cells' Young's moduli average about 14% under the measured ones, so the speeds are probably a little low.", "longitudinal_and_transverse_speeds_km_per_s": [4.17, 2.44], "at_300_k_w_per_m_k": 0.58, "at_high_temperature_w_per_m_k": 0.61}, "thermodynamics": {"method": "Our harmonic sums over the same r²SCAN+rVV10 modes of our DFT code, at constant volume.", "known_error": "They weren't checked against measurements. They leave out anharmonicity, expansion, the glass transition and the configurational entropy.", "heat_capacity_j_per_g_k": {"100 K": 0.257, "150 K": 0.342, "200 K": 0.395, "250 K": 0.428, "300 K": 0.45, "400 K": 0.474, "500 K": 0.487, "600 K": 0.495}, "vibrational_entropy_at_300_k_j_per_k_and_mole_of_atoms": 29.2, "zero_point_energy_mev_per_atom": 43.7}, "vibrations": {"method": "Our sums over the same harmonic r²SCAN+rVV10 modes and Allen–Feldman diffusivities of our DFT code, with the cells pooled. A participation ratio is 1 where all atoms share a mode's energy equally.", "known_error": "They weren't checked against measurements. In four cells of various glasses, VASP's wavenumbers agreed within about 5 cm⁻¹ (root mean square). So small a cell describes the lowest band poorly, and overstates a localised mode's participation ratio.", "columns": ["per cent of the modes", "their mean diffusivity in mm²/s", "per cent of the conductivity at 300 K", "their mean participation ratio at Γ", "per cent of the infrared intensity at Γ, by the Born charges of cell 6"], "by_wavenumber_per_cm": {"0 to 50": [3.8, 0.734, 17.4, 0.34, 0.1], "50 to 100": [17.3, 0.338, 36.1, 0.44, 2.3], "100 to 150": [15.5, 0.236, 22.2, 0.42, 3.9], "150 to 200": [12.3, 0.17, 12.3, 0.42, 3.3], "200 to 250": [11.9, 0.104, 7.0, 0.32, 4.3], "250 to 300": [10.0, 0.047, 2.5, 0.18, 6.7], "300 to 350": [5.9, 0.023, 0.7, 0.09, 12.4], "350 to 400": [6.7, 0.019, 0.6, 0.07, 7.2], "400 to 450": [4.3, 0.012, 0.2, 0.06, 13.1], "450 to 500": [4.9, 0.024, 0.5, 0.08, 21.1], "500 to 550": [5.2, 0.023, 0.5, 0.08, 17.9], "550 to 600": [1.9, 0.009, 0.1, 0.05, 7.6], "600 to 650": [0.2, 0.0, 0.0, 0.04, 0.0]}}, "run_times": ["r²SCAN+rVV10 relaxation, perturbation theory and Allen–Feldman sums in our DFT code, 5 runs (100 atoms): 420 to 560 s each on 16 vCPUs (AMD EPYC).", "r²SCAN+rVV10 relaxation, perturbation theory with a field and Allen–Feldman sums in our DFT code, 3 runs (100 atoms): 436 to 544 s each on 16 vCPUs (AMD EPYC)."]}